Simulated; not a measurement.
{"formula": "ZnIn2", "space_group": "I4/mcm", "property": "electric field gradients and quadrupole couplings", "method": {"name": "r²SCAN", "program": "dft", "known_error": "In our tests on 74 crystals, 83 quadrupole couplings of various elements lay typically 10% from the measured ones, and within 25% four times in five, though small ones can be far off."}, "notes": ["The gradients are for atoms at rest. Vzz is the tensor's principal value of largest size. A coupling is the size of eQVzz/h, for the isotope's tabulated quadrupole moment Q (Stone, IAEA, INDC(NDS)-0833, 2021).", "Spin–orbit coupling is left out, which can move the gradients at and beside In. In our tests it moved some heavy elements' by next to nothing, and Bi's in Bi₂Se₃ by over half."], "caution": "Some of these results are doubtful; see the notes after them.", "structure": {"cell": {"a": 7.106, "c": 5.25}, "sites": [["Zn", "4a", 0, 0, 0.25], ["In", "8h", 0.1556, 0.6556, 0]], "relaxed_in": "r²SCAN", "starting_structure": "a calculated one from the Alexandria database"}, "values": {"sites": {"Zn": {"Vzz_1e21_V_per_m2": -2.59, "asymmetry": 0.0, "isotope": "67Zn", "quadrupole_coupling_size_MHz": 7.65, "highest_NQR_line_MHz": 2.29}, "In": {"Vzz_1e21_V_per_m2": 1.15, "asymmetry": 0.64, "Vzz_axis": "at right angles to c (towards a neighbouring In)", "isotope": "115In", "quadrupole_coupling_size_MHz": 21.6, "highest_NQR_line_MHz": 3.47}}}, "ground_state": {"method": "r²SCAN", "program": "dft", "energy_above_hull_meV_per_atom": 38, "magnetic_order": "none"}, "notes_on_the_results": {"notes": ["At In, a coarser mesh of k-points changes the gradient by 22%.", "By Löwdin's projections, In's p orbital along the axis of Vzz holds 0.62 electrons, and the two across it 0.72 each on average. These counts move charge from anions to cations, so they compare only between sites with like neighbours, and to about 0.03 electron. In our tests an imbalance of under 0.2 electron followed the gradient poorly.", "At Zn, a coarser mesh of k-points may change the gradient by up to a quarter, or by 0.04 × 10²¹ V/m² where it is small.", "The remaining notes are on the crystal's structure and ground state.", "The crystal lies 38 meV per atom above another structure of this formula, one from Alexandria in space group Fm-3m."]}, "run_times": {"this_property": ["r²SCAN single point with electric field gradients (6 atoms, 3,072 k-points): 9 s on 16 vCPUs (AMD EPYC).", "r²SCAN single point with electric field gradients (6 atoms, 1,536 k-points): 17 s on 4 vCPUs (AMD EPYC).", "r²SCAN single point (6 atoms, 640 k-points): 10 s on 4 vCPUs (AMD EPYC).", "Together these used 4.2 vCPU-minutes."]}}